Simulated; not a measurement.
{"formula": "V2CrFe", "space_group": "P4/mmm", "property": "orbital make-up of the electronic states", "method": {"name": "r²SCAN, with Löwdin's projections of the states", "program": "our DFT code", "known_error": "In our tests on 61 crystals, our DFT code and VASP agreed within 0.05 eV on a centre and 1 point on a share nine times in ten, but another choice of orbitals often changes a share by 10 to 60% of itself, and typically moves a centre by 0.1 eV, or by 0.3 for an early metal's d and 0.7 for a metal's p."}, "notes": ["Our DFT code projects the states on free atoms' orbitals, made orthogonal by Löwdin's method, and our own script averages over energy, so counts and shares are approximate.", "A shell's centre is the mean energy of the middle 80% of its filled states, over all its element's atoms, and its marks are the means around their 10% and 90% points. Its count includes its share of the bonds, so a formally empty shell has one too.", "Energies are from the Fermi level, and states are counted down to −12 eV, or −17 for V 3d and Cr 3d. A shell may have gaps between its marks, so its centre is a mean and needn't be a level. Weight in a distant band can pull a mark far out, and the centre too.", "Densities of states are of both spins, and are converged to about 5%, except beside narrow peaks and in dips. Those at the Fermi level are averaged over about 0.1 eV, so beside a steep edge they take in its tail.", "The rest of the states lies in shells that aren't named, such as most elements' outer s, or in no orbital, as between the atoms. Most metals' empty p shells aren't projected on, so their neighbours' counts and shares take in part of that weight.", "The remaining notes are on the crystal's structure and ground state.", "r²SCAN can give a metal moments that are too large, or that the real one lacks, and can choose the wrong order."], "structure": {"cell": {"a": 2.954, "c": 5.816}, "sites": [["V", "2g", 0, 0, 0.2502], ["Cr", "1c", 0.5, 0.5, 0], ["Fe", "1d", 0.5, 0.5, 0.5]], "relaxed_in": "r²SCAN", "starting_structure": "a calculated one from the Open Quantum Materials Database"}, "values": {"filled_shells": {"V 3d": {"electrons_per_atom": 3.9, "centre_eV": -2.07, "lower_mark_eV": -3.8, "upper_mark_eV": -0.7}, "Cr 3d": {"electrons_per_atom": 5.2, "centre_eV": -1.95, "lower_mark_eV": -3.5, "upper_mark_eV": -0.9}, "Fe 3d": {"electrons_per_atom": 6.7, "centre_eV": -2.91, "lower_mark_eV": -4.2, "upper_mark_eV": -1.2}}, "states_at_the_fermi_level_per_eV_per_atom": 0.46, "mean_states_per_eV_per_atom_in_ranges_from_the_fermi_level": {"−1.5 to 0 eV": 1.09, "−0.3 to 0 eV": 0.4, "0 to 0.3 eV": 0.59, "0 to 1.5 eV": 1.02}, "shares_at_the_fermi_level_percent": {"V 3d": 57, "Fe 3d": 12, "Cr 3d": 12, "the rest": 19}, "states_at_the_fermi_level_per_eV_per_atom_of_its_element": {"V 3d": 0.52, "Cr 3d": 0.22, "Fe 3d": 0.22}}, "ground_state": {"method": "r²SCAN", "program": "our DFT code", "energy_above_hull_meV_per_atom": 0, "magnetic_order": "ferrimagnetic"}, "notes_on_the_results": {"notes": ["Within 1.5 eV of the Fermi level the density of states, per eV and atom and averaged over about 0.1 eV, is highest (2.10) at the upper end of that range. Within 1.5 eV of the Fermi level it is lowest (0.39) at −0.25 eV."]}, "run_times": {"this_property": ["Our DFT code, r²SCAN single point with density of states (4 atoms, 864 k-points, 5,808-point k-mesh for the density of states, spin-polarised): 55 s on 4 vCPUs (Intel Xeon)."]}}